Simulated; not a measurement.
{"formula": "SrSnO3", "space_group": "Imma", "property": "barrier to an ion's migration", "of": {"ion": "Sr", "charge": 2, "mechanism": "vacancy", "path": "the easiest"}, "method": {"name": "r²SCAN in a supercell, on paths from nudged elastic bands in the learned potential PET-MAD", "program": "The DFT code, with UPET 0.3.1 and ASE 3.30 for the paths", "known_error": "For doubly charged ions in crystals without moments we have compared only four barriers with measurements, which plain r²SCAN missed by 0.1 to 0.3 eV, three of them too low; the highest of those barriers is about 2.7 eV."}, "notes": ["The barrier is the least energy, above the lowest form of one isolated vacancy, at which the hops that were found join into an endless path. The energy to make the vacancy, its binding to other defects, and zero-point motion are left out.", "The supercell has 80 atoms and repeats every 11.4 Å, with the crystal's lattice held. The vacancy is made by removing Sr²⁺, against a uniform background charge, so no polaron goes with it.", "The potential's own values and the size corrections come from structures that the learned potential PET-MAD relaxed and DFT didn't. The potential was trained on r²SCAN, and has no notion of charge.", "Each energy has its own size correction, for the strain between the defect and its periodic copies, which the potential finds in a cell of 320 atoms. By a sum over point charges, the charge's interaction with its copies makes the barrier too high by about 0.8 eV divided by the static permittivity, which wasn't calculated.", "Fixed settings of the search for hops, unless a run says otherwise: BFGS relaxes the defect's forms to 0.015 eV/Å or for 150 steps, whichever comes first. A band starts with 5 to 9 images between its ends, and has springs of 1 eV/Å² and the improved tangent. FIRE moves it to 0.3 eV/Å or for 25 steps, and then, with its top image climbing and looser limits for the others, to 0.04 eV/Å or for 80 steps. A band that passes a resting place is split there. A top image that hasn't settled is then moved on its own, by BFGS. A hop is given up if its ends relax to other places, if over 0.12 eV/Å is left on its top image, or if an atom jumps over 2.2 Å between images. In a larger cell BFGS relaxes each form and saddle to 0.01 eV/Å or for 110 steps, with a saddle kept from moving along its band. Any band still running 120 minutes into the search is stopped, and so is any relaxation at 180 minutes.", "Fixed settings of DFT's correction of a hop: it takes up to 10 quasi-Newton steps, which start from the potential's force constants and move no atom over 0.2 Å. They end once the next is predicted to change the energy by under 0.02 eV, or 0.06 after the last that is allowed, and that change is added. A saddle whose first forces reach 0.15 eV/Å (rms) is also tested by a step off it.", "The values leave out spin–orbit coupling.", "The remaining notes are on the crystal's structure and ground state.", "The gap in r²SCAN is typically 20 to 30% too narrow, by our tests."], "caution": "Some of these results are doubtful; see the notes after them.", "structure": {"cell": {"a": 5.717, "b": 8.05, "c": 5.763}, "sites": [["Sr", "4e", 0, 0.25, 0.4927], ["Sn", "4a", 0, 0, 0], ["O", "4e", 0, 0.25, 0.9267], ["O", "8g", 0.25, 0.0402, 0.25]], "relaxed_in": "r²SCAN", "starting_structure": "a calculated one from the Materials Project"}, "values": {"barrier_eV": 3.46, "path_crosses_the_crystal": "along b", "hops_calculated_in_DFT": [{"between": "two Sr sites", "length_Å": 4.03, "direction": "along b", "saddle_above_the_lowest_form_eV": 3.46}, {"between": "two Sr sites", "length_Å": 4.12, "direction": "along ⟨101⟩", "saddle_above_the_lowest_form_eV": 3.72}, {"between": "two Sr sites", "length_Å": 4.0, "direction": "along ⟨101⟩", "saddle_above_the_lowest_form_eV": 3.74}], "neighbours_of_the_moving_ion": {"at_the_limiting_saddle": "4 O at 2.29 to 2.35 Å and 4 Sn at 3.00 Å", "nearest_other_atom_there": "O at 3.14 Å", "nearest_O_there_had_they_not_moved": "2.06 Å", "nearest_O_when_it_is_on_its_lattice_site": "7 at 2.50 to 2.90 Å"}, "size_correction_in_the_barrier_eV": -0.07, "by_the_learned_potential_alone": {"barrier_eV": 3.53, "energies_along_the_limiting_hop_without_size_correction_eV": [0.0, 0.38, 1.34, 2.75, 3.6, 2.82, 1.4, 0.39, 0.0], "limiting_hop_bows_by_Å": 0.1}}, "ground_state": {"method": "r²SCAN", "program": "dft", "energy_above_hull_meV_per_atom": 0, "magnetic_order": "none"}, "notes_on_the_results": {"notes": ["In PET-MAD the perfect supercell is slightly unstable: relaxed from small random shifts, its atoms end up to 0.26 Å from their sites, and its energy falls by 3.8 meV per atom, or 0.30 eV in all. The hops are those of the distorted supercell, with one of each kind standing for the rest.", "For the vacancy, DFT's energy is that of a structure which the potential relaxed and DFT didn't, since DFT's forces on it were already small.", "On the potential's vacancy and saddle, r²SCAN found forces of 0.07 eV/Å (rms). Relaxing the saddle in r²SCAN moved atoms by up to 0.08 Å. That took 1 step for the saddle.", "Joining hops into one network in all three directions takes 3.72 eV, by a calculation that rests partly on structures which only the potential relaxed.", "The potential's own barrier is rough, as any over 3 eV is, since a potential learns few cells that are so squeezed.", "In the supercell the potential has 3.60 eV for the saddle that limits its own easiest path, and on the same structures, with no atom moved, a second potential, PET-OMat, has 3.46 eV.", "The search follows a limited number of forms and hops, and can miss a lower path. Of 6 candidate hops, 3 were followed to a saddle."]}, "run_times": {"this_property": ["The learned potential PET-MAD, relaxations and nudged elastic bands for a vacancy's hops (79 atoms, at least 3 paths, minima and saddles relaxed again with 319 atoms): 2.3 min on 16 vCPUs (Intel Xeon).", "The learned potential PET-MAD, finite-difference Hessian to precondition DFT's steps, 4 runs (79 atoms): 1.8 to 2.1 min each on 4 vCPUs (AMD EPYC), summing to 7.5 min.", "r²SCAN single point, 7 runs (79 atoms, 1 k-point, charged cell): 43 to 58 s each on 4 vCPUs, summing to 6.0 min.", "Together these used 90 vCPU-minutes."]}}